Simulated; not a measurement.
{"formula": "SrMgPd", "space_group": "Pnma", "property": "electron–phonon coupling and superconductivity", "method": {"name": "Harmonic phonons and their coupling to the electrons by linear response in r²SCAN, without spin–orbit coupling, and then the isotropic Eliashberg equations, with an assumed μ* of 0.13, the conventional value (arXiv:cond-mat/9604124), which we take at the phonons' root mean square energy", "program": "dft", "known_error": "In our tests on 39 superconductors it gave 0.3 to 5.5 times the measured transition temperature, and typically 1.3 times, on 20 its λ was typically 1.5 times the value inferred from experiment, and a few metals that hardly superconduct, or don't, got transitions of up to 12 K."}, "notes": ["The mesh of phonons stands for a supercell 12 Å wide. The electrons' smearing of 0.4 eV, with which the phonons were calculated, can hide a weak charge-density wave. For the sums over the Fermi surface, the phonons and their coupling were interpolated onto a much denser mesh.", "A transition temperature of zero means that none was found down to 0.1 K."], "caution": "Some of these results are doubtful; see the notes after them.", "values": {"electron_phonon_coupling_lambda": 0.19, "lambda_by_the_element_that_moves": {"Sr": 0.06, "Mg": 0.06, "Pd": 0.07}, "three_lowest_branches_share_of_lambda_percent": 18, "most_strongly_coupled_share_of_the_zone_that_gives_half_of_lambda_percent": 46, "superconducting_temperature_K": 0.0, "superconducting_temperature_at_other_mu_star_K": {"0.10": 0, "0.16": 0}, "superconducting_temperature_anisotropic_K": 0.0, "sommerfeld_coefficient_with_phonon_enhancement_mJ_per_K2_per_mol_of_formula_units": 3.4, "states_of_both_spins_at_fermi_level_per_eV_per_atom": 0.4, "plasma_energy_eV": 4.0, "root_mean_square_fermi_speed_1e6_m_per_s": 0.62, "coupling_weighted_logarithmic_mean_phonon_energy_meV": 12, "coupling_weighted_root_mean_square_phonon_energy_meV": 16, "lambda_times_mean_square_phonon_energy_meV2": 51, "phonon_energy_below_which_half_of_lambda_lies_meV": 11, "highest_phonon_energy_meV": 29}, "structure": {"cell": {"a": 7.646, "b": 4.453, "c": 8.794}, "sites": [["Sr", "4c", 0.0292, 0.25, 0.1782], ["Mg", "4c", 0.135, 0.25, 0.5593], ["Pd", "4c", 0.2797, 0.25, 0.8814]], "relaxed_in": "r²SCAN", "starting_structure": "a calculated one from the Materials Cloud three-dimensional crystals database, as copied in the data set Massive Atomic Diversity"}, "ground_state": {"method": "r²SCAN", "program": "dft", "energy_above_hull_meV_per_atom": 0, "magnetic_order": "none"}, "notes_on_the_results": {"notes": ["With an eighth of the points on the mesh for the Fermi surface, λ comes out within 1%. The full mesh's density of states is within 3% of the converged one. The phonons' own mesh wasn't refined. At q = (0, 0, 0.5), q = (0, 0.5, 0.5), q = (0.5, 0, 0), q = (0.5, 0, 0.5), q = (0.5, 0.5, 0) and q = (0.5, 0.5, 0.5) in the reciprocal axes of the cell that is given, where a distortion would double the primitive cell, the phonons are merely interpolated, so an instability there could be missed."]}, "run_times": {"this_property": ["r²SCAN single point (12 atoms, 45 k-points): 11 s on 4 vCPUs (AMD EPYC).", "r²SCAN single point (12 atoms, 320 k-points): 11 s on 16 vCPUs (AMD EPYC).", "r²SCAN relaxation (12 atoms, 144 k-points, 3 steps): 9 s on 16 vCPUs (AMD EPYC).", "r²SCAN DFPT electron–phonon coupling with its ground state, Boltzmann resistivity and Eliashberg equations (12 atoms, 108 k-points, 4-point q-mesh, 2,048-point fine k- and q-mesh): 1.7 h on 60 vCPUs (Intel Xeon).", "Together these used 105 vCPU-hours."]}}